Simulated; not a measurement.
{"formula": "Na3Sb", "space_group": "P6_3/mmc", "property": "relaxed structure and ground state", "method": {"name": "PBEsol", "program": "VASP 6.6.1", "in_general": "The crystal is relaxed with density functional theory in VASP, a plane-wave PAW code, using PBEsol, a GGA functional, with spin. DFT starts from a learned potential's guess (PET-MAD or PET-OMat) where that lies near the starting structure, and from the starting structure too where the guess goes far. A few collinear magnetic orders are tried wherever a moment survives, and the relaxation keeps the starting symmetry unless such an order lowers it. All this is at 0 K, for perfectly ordered crystals, without zero-point energy, spin–orbit coupling, a Hubbard U or long-range dispersion forces. VASP gives the energies, forces and stresses, and our own optimiser moves the atoms and the cell, with the stress corrected for the finite cutoff."}, "structure": {"cell": {"a": 5.316, "c": 9.452}, "sites": [["Na", "2b", 0, 0, 0.25], ["Na", "4f", "1/3", "2/3", 0.5826], ["Sb", "2c", "1/3", "2/3", 0.25]], "relaxed_in": "PBEsol", "starting_structure": "a measured one from the Crystallography Open Database", "before_relaxation": {"space_group": "P6_3/mmc", "cell": {"a": 5.355, "c": 9.496}, "sites": [["Na", "2b", 0, 0, 0.25], ["Na", "4f", "1/3", "2/3", 0.583], ["Sb", "2c", "1/3", "2/3", 0.25]]}}, "values": {"volume_Å3_per_atom": 28.91, "density_g_per_cm3": 2.74, "formation_energy_eV_per_atom": -0.429, "band_gap_eV": 0.42, "least_direct_gap_eV": 0.42, "magnetic_order": "none"}, "measured": ["Measured at an unlisted temperature: a = 5.355 Å and c = 9.496 Å (Zeitschrift für Physikalische Chemie, Abteilung B: Chemie der Elementarprozesse, Aufbau der Materie 37, 323, 1937; COD 1010292). Cells that old were often given in kX units, and so may be 0.2% too short. The relaxed volume is 1.9% smaller. In the measured cell, the relaxed fractional coordinates put every atom within 0.01 Å of its measured place."], "notes_on_the_results": {"notes": ["Relaxed Na₃Sb: space group P6_3/mmc, 8 atoms in the primitive cell, 28.91 Å³ per atom, 2.74 g/cm³", "Neighbours: Na1 has 3 Sb at 3.07 Å and 6 Na at 3.45 Å. Na2 has 4 Sb (1 at 3.14 and 3 at 3.45 Å) and 7 Na (1 at 3.17, 3 at 3.44 and 3 at 3.45 Å). Sb has 11 Na (3 at 3.07, 2 at 3.14 and 6 at 3.45 Å).", "Formation energy: −0.429 eV per atom, from bcc Na (space group Im-3m) and rhombohedral Sb (space group R-3m).", "Magnetism: no moments survive from a start with parallel spins.", "Band gap (PBEsol): 0.42 eV, direct, at Γ."]}, "run_times": {"this_calculation": ["VASP, PBEsol single point, 2 runs (8 atoms): 26 s (144 k-points) and 32 s (32 k-points, spin-polarised, light settings) on 16 vCPUs (Intel Xeon).", "The learned potential PET-OMat, finite-difference Hessian to precondition DFT's relaxation (8 atoms): 7 s on 4 vCPUs (Intel Xeon).", "VASP, PBEsol relaxation (8 atoms, 75 k-points, 3 steps): 52 s on 16 vCPUs (Intel Xeon).", "VASP, PBEsol single point with band energies (8 atoms, 144 k-points, bands at 67 k-points): 66 s on 16 vCPUs (Intel Xeon).", "Together these used 47 vCPU-minutes."]}}